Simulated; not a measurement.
{"formula": "Ca3Zn2Sb4", "space_group": "C2/m", "property": "electric field gradients and quadrupole couplings", "method": {"name": "r²SCAN+rVV10", "program": "dft", "known_error": "In our tests on 74 crystals, 83 quadrupole couplings of various elements lay typically 10% from the measured ones, and within 25% four times in five, though small ones can be far off."}, "notes": ["The gradients are for atoms at rest. Vzz is the tensor's principal value of largest size. A coupling is the size of eQVzz/h, for the isotope's tabulated quadrupole moment Q (Stone, IAEA, INDC(NDS)-0833, 2021). A site's number counts its element's sites in the structure's order.", "Spin–orbit coupling is left out, which can move the gradients at and beside Sb. In our tests it moved some heavy elements' by next to nothing, and Bi's in Bi₂Se₃ by over half."], "caution": "Some of these results are doubtful; see the notes after them.", "structure": {"cell": {"a": 16.344, "b": 4.442, "c": 7.147, "beta": 113.07}, "sites": [["Ca", "2a", 0, 0, 0], ["Ca", "4i", 0.1389, 0, 0.592], ["Zn", "4i", 0.3279, 0, 0.0231], ["Sb", "4i", 0.209, 0, 0.2153], ["Sb", "4i", 0.5008, 0, 0.6988]], "relaxed_in": "r²SCAN+rVV10", "starting_structure": "a calculated one from the Alexandria database"}, "values": {"sites": {"Ca1": {"Vzz_1e21_V_per_m2": 1.18, "asymmetry": 0.94, "isotope": "43Ca", "quadrupole_coupling_size_MHz": 1.16, "highest_NQR_line_MHz": 0.225}, "Ca2": {"Vzz_1e21_V_per_m2": 0.85, "asymmetry": 0.34, "isotope": "43Ca", "quadrupole_coupling_size_MHz": 0.835, "highest_NQR_line_MHz": 0.177}, "Zn": {"Vzz_1e21_V_per_m2": 2.01, "asymmetry": 0.1, "isotope": "67Zn", "quadrupole_coupling_size_MHz": 5.93, "highest_NQR_line_MHz": 1.78}, "Sb1": {"Vzz_1e21_V_per_m2": -10.9, "asymmetry": 0.38, "Vzz_axis": "at 73° to its shortest bond (to Zn)", "isotope": "121Sb", "quadrupole_coupling_size_MHz": 143, "highest_NQR_line_MHz": 41.8}, "Sb2": {"Vzz_1e21_V_per_m2": 35.3, "asymmetry": 0.48, "Vzz_axis": "along c (towards a neighbouring Sb)", "isotope": "121Sb", "quadrupole_coupling_size_MHz": 463, "highest_NQR_line_MHz": 133}}}, "ground_state": {"method": "r²SCAN+rVV10", "program": "dft", "energy_above_hull_meV_per_atom": 22, "magnetic_order": "none"}, "notes_on_the_results": {"notes": ["By Löwdin's projections, Sb1's p orbital along the axis of Vzz holds 1.48 electrons, and the two across it 1.42 each on average; Sb2's p orbital along the axis of Vzz holds 1.03 electrons, and the two across it 1.46 each on average. These counts move charge from anions to cations, so they compare only between sites with like neighbours, and to about 0.03 electron. In our tests such counts followed large changes of a gradient, but not always those of about 10%.", "At Ca1, Ca2 and Zn, a coarser mesh of k-points may change the gradient by up to a quarter, or by 0.04 × 10²¹ V/m² where it is small.", "Where the asymmetry is near 1, Vzz's sign and axis say little."]}, "run_times": {"this_property": ["r²SCAN+rVV10 single point with electric field gradients, 2 runs (9 atoms): 23 s (972 k-points) and 36 s (1,728 k-points) on 16 vCPUs (AMD EPYC).", "r²SCAN+rVV10 single point (9 atoms, 384 k-points): 30 s on 16 vCPUs (Intel Xeon).", "Together these used 24 vCPU-minutes."]}}